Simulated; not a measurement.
{"formula": "TaW3", "space_group": "Cmmm", "property": "plasma frequency and Fermi velocity", "method": {"name": "r²SCAN", "program": "The DFT code and BoltzTraP2 26.3.1", "known_error": "In our tests on 28 metals, its plasma frequencies missed the measured ones by 13% in the median and were mostly too high, most of all in the magnets Fe and FeSn, at 1.7 and 2.6 times the measured."}, "notes": ["BoltzTraP2 interpolated the bands from 1293 irreducible k-points. The sums over the Fermi surface are at 300 K, without spin–orbit coupling. The plasma frequency is Drude's, unscreened. All electrons are taken to have one mean free path λ, which isn't calculated. Correlations that make electrons heavier are left out."], "caution": "The crystal's structure or ground state is in some doubt; see the notes after the results.", "values": {"plasma_frequency_eV": 6.48, "rms_fermi_velocity_1e5_m_per_s": 8.46, "resistivity_times_mean_free_path_1e-16_ohm_m2": 10.8, "lowest_plasma_frequency_eV": 6.16, "highest_plasma_frequency_eV": 6.7, "resistivity_times_mean_free_path_along_best_axis_1e-16_ohm_m2": 9.9, "resistivity_times_mean_free_path_along_worst_axis_1e-16_ohm_m2": 12.8}, "structure": {"cell": {"a": 3.193, "b": 4.536, "c": 9.019}, "sites": [["Ta", "2a", 0, 0, 0], ["W", "2d", 0, 0, 0.5], ["W", "4l", 0, 0.5, 0.2553]], "relaxed_in": "r²SCAN", "starting_structure": "a calculated one from the Alexandria database"}, "ground_state": {"method": "r²SCAN", "program": "dft", "energy_above_hull_meV_per_atom": 38, "magnetic_order": "none"}, "notes_on_the_results": {"notes": ["The plasma frequency is 6.70 eV along a, 6.59 along b and 6.16 along c, with a root mean square of 6.48. On their own k-mesh, these sums have 0.37 states per eV and atom at the Fermi level.", "The resistivity times λ is 9.90 × 10⁻¹⁶ Ω m² along b, 10.1 along a and 12.8 along c, with a harmonic mean of 10.8.", "The remaining notes are on the crystal's structure and ground state.", "Another structure of this formula, one from OQMD in space group Immm, lies 33 meV per atom below the crystal."]}, "run_times": {"this_property": ["r²SCAN single point with band energies, 4 runs (4 atoms, 648 k-points): from 12 s (bands at 210 k-points) to 17 s (bands at 556 k-points) on 4 vCPUs (AMD EPYC), summing to 55 s.", "r²SCAN single point with band energies (4 atoms, 648 k-points, bands at 1,293 k-points): 8 s on 16 vCPUs (AMD EPYC).", "BoltzTraP2, band interpolation and Boltzmann transport, 3 runs (4 atoms, 6 bands): from 13 s (210 irreducible k-points) to 24 s (1,293 irreducible k-points) on 4 vCPUs (AMD EPYC), summing to 50 s.", "Together these used 9.1 vCPU-minutes."]}}